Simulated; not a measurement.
{"formula": "Rh2MnIn", "space_group": "Fm-3m", "property": "Bader charges", "method": {"name": "r²SCAN, with Bader's analysis of the density", "program": "our DFT code", "known_error": "In our tests on over 100 crystals, our DFT code's and VASP's mean charges of an element differed by 0.01 e in the median, and by about 0.3 e at most, in perchlorates, where our DFT code's match a calculation with all the electrons."}, "notes": ["A Bader charge is not an oxidation state: in a salt it's usually smaller, and in an alloy it also counts how the atoms share the space.", "Our own script averages the atoms' charges, and gives any maximum of the density on a bond between two like atoms of a non-metal or metalloid to those atoms.", "Electrons between the atoms, as in an electride, count as an atom's unless the density has a maximum there.", "The remaining notes are on the crystal's structure and ground state.", "r²SCAN can give a metal moments that are too large, or that the real one lacks, and can choose the wrong order."], "caution": "The crystal's structure or ground state is in some doubt; see the notes after the results.", "structure": {"cell": {"a": 6.252}, "sites": [["Rh", "8c", 0.25, 0.25, 0.25], ["Mn", "4a", 0, 0, 0], ["In", "4b", 0.5, 0.5, 0.5]], "relaxed_in": "r²SCAN", "starting_structure": "a calculated one from the Open Quantum Materials Database"}, "values": {"mean_charges_e": {"Rh": -0.74, "Mn": 0.85, "In": 0.64}, "mean_basin_volumes_Å3": {"Rh": 17.9, "Mn": 10.9, "In": 14.4}}, "ground_state": {"method": "r²SCAN", "program": "our DFT code", "energy_above_hull_meV_per_atom": 0, "magnetic_order": "antiferromagnetic"}, "notes_on_the_results": {"notes": ["The remaining notes are on the crystal's structure and ground state.", "In its magnetic order, a distortion shifts atoms by up to 0.02 Å, which is averaged out in the structure that is given."]}, "run_times": {"this_property": ["Our DFT code, r²SCAN single point with Bader charges (16 atoms, 1,024 k-points, spin-polarised): 48 s on 16 vCPUs (AMD EPYC)."]}}